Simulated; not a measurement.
{"formula": "TeO2", "space_group": "Pbca", "property": "point defect", "of": {"defect": "Nb on Te's site"}, "method": {"name": "DD-RSH-CAM supercell at one k-point, with the atoms held where r²SCAN+rVV10 left them after a search in PBEsol, and corrected for its size", "program": "VASP 6.6.1, with our DFT code for the band gap and the permittivities, and pydefect 0.10.1 for the correction", "known_error": "Seventeen donors' levels were 0.19 eV from measured ones on average, but the six deeper than 0.1 eV were 0.4 off and the worst 1.7."}, "notes": ["Charges from +1 to −1 were calculated, in a supercell of 96 atoms whose images lie 11.2 Å apart. There, at one mean-value k-point, away from Γ, VASP relaxed eleven defect structures with PBEsol, and then, with r²SCAN+rVV10, the best at each charge that the defect held. A relaxation stops, often at its first step in the second functional, once it is predicted to gain under 4 meV more in the first or 8 meV in the second, and that gain is counted. One that runs out of steps may have up to 50 meV left. The size correction (after Kumagai and Oba) uses a static permittivity of 8 to 23 by axis.", "Where Nb has a partly filled d or f shell, its levels are less sure, since its structures and spins are r²SCAN's, and a hybrid too can misplace such a shell.", "Only the nearest neighbours are listed, so longer bonds may be left out.", "In our tests on nine oxides of Zn, Cd or main-group metals, DD-RSH-CAM's gap was always wider than the measured one, by 0.7 eV on average. So this gap may be too wide, and levels may lie nearer one edge or both than is given.", "The remaining notes are on the crystal's structure and ground state.", "A real form can lie above another if it is made at high pressure or temperature. DFT can also misrank two forms, as r²SCAN puts rutile above anatase, and hcp Co above bcc.", "The gap in r²SCAN+rVV10 is typically 20 to 30% too narrow, by our tests."], "caution": "Some of these results are doubtful; see the notes after them.", "values": {"host_band_gap_eV": 4.04, "stable_charges": [1, -1], "further_charges_may_be_stable": true, "transition_levels": [{"charges": "+1/-1", "above_valence_band_eV": 2.93, "below_conduction_band_eV": 1.12}]}, "structure": {"cell": {"a": 5.359, "b": 5.61, "c": 12.159}, "sites": [["Te", "8c", 0.0205, 0.123, 0.1177], ["O", "8c", 0.139, 0.1697, 0.9715], ["O", "8c", 0.2137, 0.0808, 0.6666]], "relaxed_in": "r²SCAN+rVV10", "starting_structure": "a measured one from the Crystallography Open Database"}, "ground_state": {"method": "r²SCAN+rVV10", "program": "our DFT code", "energy_above_hull_meV_per_atom": 7, "magnetic_order": "none"}, "notes_on_the_results": {"notes": ["VASP then ran DD-RSH-CAM on three of the defect's structures and on the perfect cell, with the atoms held. Those are the states that were stable in r²SCAN or might become so, and the hybrid hasn't tested any other charge. The valence-band top is the perfect cell's highest level, moved by r²SCAN's step from its k-point to the true top, and the gap of 4.0 eV is DD-RSH-CAM's by our DFT code. These values leave out spin–orbit coupling, which narrows the ground state's gap by 0.07 eV. DD-RSH-CAM's share of exact exchange falls from 100% at short range to 21% at long range, which is the inverse of the crystal's electronic permittivity, and is half way between at 0.4 Å.", "As the Fermi level rises through the gap, the defect's charge goes from +1 to −1. (+1/−1) lies 2.93 eV above the valence-band top and 1.12 eV below the conduction-band bottom. It takes more than one electron at once, but there the charge 0 lies 0.04 eV higher, so near that a negative U isn't shown.", "Counting from the valence-band top, the study from r²SCAN+rVV10's energies, in HSE06's gap of 3.3 eV, has (+1/−1) at 2.28 eV. That puts (+1/−1) 1.02 eV below HSE06's conduction-band bottom.", "At a charge of +1, it has 5 O at 1.81 to 2.17 Å, where Te had 4 O at 1.91 to 2.15 Å, and lies 0.3 Å off the site. At a charge of −1, it has 5 O at 1.89 to 2.11 Å, where Te had 4 O at 1.91 to 2.15 Å, and lies 0.4 Å off the site, and one O atom has moved 1.4 Å off its site.", "At a charge of +1, DD-RSH-CAM leaves a force of 1.6 eV/Å, net of any in the perfect cell, on an atom, so that state might gain up to some tenths of an eV by relaxing.", "The remaining notes are on the crystal's structure and ground state.", "The crystal lies 7 meV per atom above another structure of this formula, a measured one (COD 1530871) in space group P4_32_12, whose strongest bonds, judged by their lengths, form a three-dimensional network."]}, "run_times": {"this_property": ["Our DFT code, r²SCAN DFPT permittivity and Born charges with their ground state (24 atoms, 48 k-points, further k-points of its own for the field's response): 36 s on 16 vCPUs (AMD EPYC).", "Our DFT code, RPA@r²SCAN dielectric matrix at one q-point with its ground state (24 atoms, 2 k-points, 1,525 empty bands, 150 eV screening cutoff): 47 s on 16 vCPUs (AMD EPYC).", "Our DFT code, DD-RSH-CAM single point (24 atoms, 24 k-points): 98 s on 16 vCPUs (AMD EPYC).", "Our DFT code, DD-RSH-CAM's screened stand-in single point with band energies (24 atoms, 24 k-points, bands at 1 k-point): 2.3 min on 16 vCPUs (AMD EPYC).", "Our DFT code, r²SCAN single point, 2 runs (24 atoms): 9 s (24 k-points) and 24 s (100 k-points) on 4 vCPUs (AMD EPYC).", "Our DFT code, r²SCAN single point with band energies (24 atoms, 24 k-points, bands at 70 k-points): 13 s on 16 vCPUs (AMD EPYC).", "Our DFT code, r²SCAN single point with band energies, 2 runs (24 atoms): 12 s (24 k-points, bands at 12 k-points) and 24 s (64 k-points, bands at 4 k-points) on 4 vCPUs (AMD EPYC).", "Our DFT code, HSE06 single point with band energies (24 atoms, 24 k-points, bands at 1 k-point): 91 s on 16 vCPUs (AMD EPYC).", "Our DFT code, r²SCAN DFPT Γ-point phonons, permittivity and Born charges with their ground state (24 atoms, 48 k-points, further k-points of its own for the field's response): 84 s on 16 vCPUs (AMD EPYC).", "pydefect, finite-size charge corrections, 12 runs: 2 to 4 s each on 4 vCPUs (AMD EPYC), summing to 38 s.", "Its runs, timed or not, include those on the perfect crystal, and the semilocal search for the defect's structures."]}}